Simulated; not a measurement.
{"what": "Modifying a surface, as before an etch: added H, on 4H-SiC(000-1), with one H on each top C atom", "coverage": "4 H atoms in the cell, which is 4.1 per nm², or 1/3 for each (1×1) cell of the unreconstructed face", "series": "The coverage changes, through 2, 4, 6, 8 and 12 in the cell.", "method": "Plane-wave PAW DFT in our DFT code, with a smooth cutoff centred on 570 eV, a Γ-centred 3×3 mesh, a dipole correction, and Gaussian smearing of 0.02 eV, extrapolated to zero. Slabs and gases were relaxed in r²SCAN+rVV10. RPBE, rev-vdW-DF2 and HSE06 are single points on the r²SCAN+rVV10 structures and lattice, and of those only rev-vdW-DF2 has dispersion. The cell keeps the untreated lattice, so a modified layer can be strained. Energies have no zero-point, thermal or spin–orbit terms, and none is a barrier. Each slab's energy had a search for lower electronic states, spin-polarised ones included (a lighter one in HSE06). Each gas is the lowest of a few shapes, in each functional's own lowest spin, which needn't be the measured ground state.", "starting_surface": "C₄₈H₂₄Si₄₈, over 98.3 Å². The slab was cut from the bulk crystal, with 4 bilayers and an H-capped back. The lowest bilayer and its H are held. It ends on a hexagonally stacked bilayer, which is one of this polytype's two sorts of terrace.", "search": "Basin hopping with short anneals, on the learned potentials PET-MAD-XS and PET-MAD-S (1.6), which have no spin, tried 6,236 structures, with the added atoms on the surface, in its bonds and beneath it. From the lowest, 200 more were tried on another learned potential. The lowest structures at a neighbouring coverage (after a further search) were also tried here, first on a learned potential. The surface's own atoms could move, but none was added or lost. A structure didn't count if a molecule had come off (but for a hydride that hydrogen bonds hold), if two like added atoms had bonded, if one lay among the held atoms, or if it stood over 6 Å above the starting top. DFT calculated 10 of them and relaxed 1, with PET-MAD-S choosing the optimiser's steps. DFT ranked them without spin, apart from the few that had a search for lower states, and then tried 5 of the others again with spin. The lowest in this cell needn't be the real surface's form, nor one that it can reach.", "known_errors": "This kind's check against measurements passed for structures, and missed for energies and levels. In r²SCAN+rVV10, 25 bond lengths of adatoms on metals, Si and Ge were off by a mean 1.3% (0.03 Å), and the commonest site was right in all 30 layers, though for I on Ni(100) the lowest structure was a rebuilt one, and not the measured overlayer. It overbound H, O, Cl and I on metals by a mean 12% of the bond to the free atom (0.41 eV in 14 cases, against a mark of 8%), and by 28% in the four with a halogen. On those 14, rev-vdW-DF2 erred by 12% and RPBE by 5%. They take the lowest calculated coverage, which can be below the measured one. In r²SCAN+rVV10, eight changes of a work function, ionisation energy or electron affinity were off by a mean 38% (0.51 eV, against a mark of 25%), and 11 of 12 measured signs were right. The largest error was 87% (2.6 eV), for O on diamond, where the search found a rebuilt layer that the real surface needn't have. No binding energy was checked on a semiconductor. Against nine measured enthalpies of reactions among main-group gases, the bare electronic energies were off by a mean 2% (0.16 eV) in r²SCAN+rVV10, 8% in RPBE, 5% in rev-vdW-DF2 and 2% in HSE06. Against four of tungsten's fluorides, which also lack spin–orbit coupling, r²SCAN+rVV10 overbound by a mean 7% (0.9 eV). Removal energies haven't been checked against measurements, and aren't etch rates. They can jump by several eV between coverages, with how well the hole heals. Of about 1,600 whose remaining atoms another calculation also reached, a fifth were over 10% lower with the rest in its lowest known form. RPBE's removal energies can be far below the others'. In one test each on Si, TiN and HfO₂, relaxing the slabs in RPBE at its own volume raised them by 1, 5 and 19% (up to 0.65 eV), which closed under a fifth of that difference. A second search, twice as hard and from another seed, ended over 0.05 eV a cell above or below the first in 3 of 78 plain overlayers, and in 33 of 76 rebuilt layers. Those 33 differed by a median 3% of the mean reaction energy (0.04 eV), and four by over 10%. On the same structures and one k-point, VASP differed from our DFT code by a mean 0.7% in both 173 reaction energies (0.01 eV) and 100 removal energies (0.03 eV). Lower structures can still have been missed. A rebuilt layer's shift of levels depends on the structure that its search ended in, which all the methods share. In 76 such layers a second search moved it by a mean 22% (0.24 eV) in r²SCAN+rVV10, and by up to 2 eV, with a change of sign. It moved 78 plain overlayers' shifts by a mean 4%, and seven of those by 0.05 to 0.5 eV.", "lowest_structure_in_r²SCAN+rVV10": "Back bonds broken in the cell: 2. Added atoms that lie beneath a neighbour: 0. Atoms other than H, N, O, S and halogens that lie over 1.2 Å from the starting places that they best match: 2 Si (up to 1.2 Å).", "reaction_energies_eV (negative is downhill)": [{"reaction": "1/2 H₂(g) → H(surface)", "mean_from_the_starting_surface": {"r²SCAN+rVV10": 0.34, "RPBE": 0.42, "rev-vdW-DF2": 0.36, "HSE06": 0.37}, "methods_on_its_sign": "they agree", "mean_from_2_to_4_in_the_cell": {"r²SCAN+rVV10": 0.35, "RPBE": 0.44, "rev-vdW-DF2": 0.37, "HSE06": 0.39}}, {"reaction": "H(g) → H(surface)", "mean_from_the_starting_surface": {"r²SCAN+rVV10": -2.0, "RPBE": -1.87, "rev-vdW-DF2": -2.07, "HSE06": -1.89}, "methods_on_its_sign": "they agree"}], "taking_off_an_atom": {"about": "The energy to take one atom of the surface into the gas, alone or with ligands from within 5 Å. PET-MAD-S ranked up to 12 unlike atoms that have enough within that reach, mostly with only their own and the nearest others, and DFT relaxed what the easiest of those left behind. That had no further search, so each value is an upper bound on its reaction's energy in this cell. A lone atom was taken from a modified site. Bonds and moves are net changes, since a like atom can drop into the hole. Only these products were tried.", "from_this_surface": [{"leaves_as": "SiH(g)", "its_unpaired_electrons_in_r²SCAN+rVV10": 1, "energy_eV": {"r²SCAN+rVV10": 9.01, "RPBE": 8.19, "rev-vdW-DF2": 8.88, "HSE06": 9.02}, "methods_on_the_sign": "they agree", "bonds_cut": {"C–Si": 3}, "its_ligands": "It had 1 of its 1 ligand already.", "atoms_tried": 4, "largest_move_of_the_rest_Å": 1.64, "with_the_rest_in_its_lowest_known_form": {"about": "Another calculation reached a lower structure of the remaining atoms, by taking SiF₃ off the surface with added HF (3 in the cell). Getting there from this one may take several hops, which weren't calculated.", "energy_eV": {"r²SCAN+rVV10": 4.75, "RPBE": 4.08, "rev-vdW-DF2": 4.62, "HSE06": 4.48}}}, {"leaves_as": "SiH₄(g)", "its_unpaired_electrons_in_r²SCAN+rVV10": 0, "energy_eV": {"r²SCAN+rVV10": 5.9, "RPBE": 4.32, "rev-vdW-DF2": 5.13, "HSE06": 5.61}, "methods_on_the_sign": "they agree", "bonds_cut": {"C–H": 3, "C–Si": 3}, "net_bonds_gained_by_the_rest": {"C–C": 3, "C–Si": -2}, "its_ligands": "It had 1 of its 4 ligands, and took 3 from other atoms.", "atoms_tried": 4, "largest_move_of_the_rest_Å": 2.51}, {"leaves_as": "CH₄(g)", "its_unpaired_electrons_in_r²SCAN+rVV10": 0, "energy_eV": {"r²SCAN+rVV10": 2.23, "RPBE": 1.16, "rev-vdW-DF2": 1.9, "HSE06": 2.01}, "methods_on_the_sign": "they agree", "bonds_cut": {"C–H": 2, "C–Si": 3, "Si–H": 1}, "net_bonds_gained_by_the_rest": {"C–Si": 1}, "its_ligands": "It had 1 of its 4 ligands, and took 3 from other atoms.", "atoms_tried": 4, "largest_move_of_the_rest_Å": 1.25}], "from_the_starting_surface": [{"leaves_as": "Si(g)", "its_unpaired_electrons_in_r²SCAN+rVV10": 2, "energy_eV": {"r²SCAN+rVV10": 12.43, "RPBE": 11.65, "rev-vdW-DF2": 12.36, "HSE06": 12.65}, "methods_on_the_sign": "they agree", "bonds_cut": {"C–Si": 4}, "atoms_tried": 1, "largest_move_of_the_rest_Å": 0.59, "with_the_rest_in_its_lowest_known_form": {"about": "Another calculation reached a lower structure of the remaining atoms, by taking SiH₄ off the surface with added H (4 in the cell). Getting there from this one may take several hops, which weren't calculated.", "energy_eV": {"r²SCAN+rVV10": 11.87, "RPBE": 10.19, "rev-vdW-DF2": 10.94, "HSE06": 11.71}}}]}, "the_modified_layer": {"about": "All in r²SCAN+rVV10, as means over each group. For the surface's own atoms, two numbers are the values before and after the modification. Bonds are judged by distance. A back bond joins two of the starting surface's atoms, other than H and terminal groups, and counts as broken once it's 25% longer or another atom has gone into it. ICOHP (more negative for a stronger covalent bond, and not a bond energy) and the bond order ICOBI come from our DFT code's own, still provisional projection, and compare only between bonds of the same elements. Bader's charges are left out where their basins are in doubt. Löwdin's depend on the projection, and show only trends.", "added_atoms": [{"atoms": "2 H, bonded to 1 C", "height_over_those_Å": 1.09, "Bader_charge_e": -0.04, "Löwdin_charge_e": 0.16, "H–C": {"length_Å": 1.087, "ICOHP_eV": -9.13, "ICOBI": 0.88}}, {"atoms": "2 H, bonded to 1 Si", "height_over_those_Å": 1.5, "Bader_charge_e": -0.72, "Löwdin_charge_e": -0.14, "H–Si": {"length_Å": 1.497, "ICOHP_eV": -6.49, "ICOBI": 0.9}}], "lowest_and_highest_added_atom_over_the_starting_top_Å": [-2.63, 1.02], "mean_distance_to_the_nearest_like_added_atom_Å": {"H": 3.64}, "the_surface's_atoms": [{"atoms": "2 C, bonded to 1 H of the added atoms", "rise_Å": -0.13, "Bader_charge_e": [-2.89, -2.17], "change_of_Löwdin_charge_e": 0.1, "back_bonds_an_atom": {"before": 4.0, "kept": 3.0, "broken": 1.0}, "kept_back_bonds": {"to": "Si", "length_Å": [1.884, 1.866], "ICOHP_eV": [-7.2, -7.37], "ICOBI": [0.824, 0.833]}}, {"atoms": "2 Si, bonded to 1 H of the added atoms", "rise_Å": 1.22, "Bader_charge_e": [2.91, 2.85], "change_of_Löwdin_charge_e": -0.16, "back_bonds_an_atom": {"before": 4.0, "kept": 3.0, "broken": 1.0}, "kept_back_bonds": {"to": "C", "length_Å": [1.873, 1.897], "ICOHP_eV": [-7.27, -7.03], "ICOBI": [0.843, 0.863]}}], "broken_back_bonds_in_the_cell": 2}, "levels_eV": {"about": "The edges are the highest filled and lowest empty levels on the mesh, from the vacuum over the top face. The whole slab's are often states of its untreated back, so the upper half's take only levels with a third or more of their weight above about the starting slab's middle, and can jump by 1 eV or more as a level crosses that share. They are a thin slab's, which may be surface states, and aren't the bulk's ionisation energy or electron affinity.", "edges": {"r²SCAN+rVV10": {"before": {"whole_slab": [-4.09, -1.16], "upper_half": [-4.09, -1.16]}, "after": {"whole_slab": [-4.57, -1.63], "upper_half": [-4.57, -1.63]}}, "HSE06": {"before": {"whole_slab": [-4.46, -0.96], "upper_half": [-4.46, -0.96]}, "after": {"whole_slab": [-4.93, -1.43], "upper_half": [-4.93, -1.43]}}}, "rise_of_the_vacuum_level_over_the_held_atoms'_potential": {"r²SCAN+rVV10": 0.46, "RPBE": 0.44, "rev-vdW-DF2": 0.43, "HSE06": 0.45}}, "other_structures": {"others_that_r²SCAN+rVV10_relaxed_to_within_0.01_to_0.2_eV_a_cell": 0}, "structure": {"about": "Relaxed in r²SCAN+rVV10, in Cartesian Å, and without its 60 deepest atoms.", "cell": [[10.652, 0.0, 0.0], [-5.326, 9.225, 0.0], [0.0, 0.0, 30.0]], "added": ["H -0.88 4.61 13.76", "H 4.45 4.61 13.76", "H -0.89 4.61 10.11", "H 4.44 4.61 10.11"], "others": ["H 7.48 4.61 12.83", "H 2.15 4.61 12.83", "H 5.59 6.61 12.81", "H 5.59 2.62 12.81", "H 0.26 2.62 12.81", "H 0.26 6.61 12.81", "H -2.66 7.69 12.74", "H 2.67 1.53 12.74", "H 2.67 7.69 12.74", "H 7.99 1.53 12.74", "H 0.00 9.22 12.73", "H 10.65 0.00 12.73", "Si -0.88 4.61 12.26", "Si 4.44 4.61 12.26", "C 7.92 4.61 11.82", "C 2.60 4.61 11.82", "C 5.36 6.21 11.81", "C 0.03 3.01 11.81", "C 0.03 6.21 11.81", "C 5.36 3.01 11.81", "C -2.67 7.69 11.64", "C 2.66 1.54 11.64", "C 2.66 7.69 11.64", "C 7.99 1.54 11.64", "C 5.32 0.00 11.63", "C 10.65 0.00 11.63", "Si 7.10 6.14 11.08", "Si 1.78 3.09 11.08", "Si 1.78 6.14 11.08", "Si 7.10 3.09 11.08", "Si -0.89 7.67 11.06", "Si 4.44 1.55 11.06", "Si 4.44 7.67 11.06", "Si -0.89 1.55 11.06", "Si 7.10 0.00 11.04", "Si 1.77 0.00 11.04", "C 7.10 6.14 9.18", "C 1.77 3.08 9.18", "C 1.77 6.14 9.18", "C 7.10 3.08 9.18", "C 4.44 7.68 9.16", "C -0.88 7.68 9.16", "C 4.44 1.55 9.16", "C -0.88 1.55 9.16", "C 7.10 0.00 9.16", "C 1.78 0.00 9.16", "C -0.89 4.61 9.03", "C 4.43 4.61 9.03", "Si 2.66 7.68 8.54", "Si -2.66 7.68 8.54", "Si 2.66 1.54 8.54", "Si 7.99 1.54 8.54", "Si 0.00 0.00 8.54", "Si 5.33 0.00 8.54", "Si 7.97 4.61 8.51", "Si 2.64 4.61 8.51", "Si 5.33 6.16 8.51", "Si 0.01 6.16 8.51", "Si 0.01 3.06 8.51", "Si 5.33 3.06 8.51"]}, "beyond_DFT": {"method": "The RPA is exact exchange and the random-phase approximation's correlation on PBEsol's orbitals, in our DFT code, as single points without spin on the r²SCAN+rVV10 structures, and rSE adds renormalised single excitations. The slabs have one shifted k-point, or 2×2 where that needed a large correction, and 10 Å or more of vacuum, and the response a cutoff of 200 eV, with our DFT code's own corrections for the mesh and that cutoff. A 2×2 mesh moved three such energies by at most 2%, and six with large corrections by 1 to 22% (about 0.02 eV at most). 400 eV moved three on Si(100) by about 1%. These values haven't been checked against measurements.", "k_mesh": "1×1", "reaction": "1/2 H₂(g) → H(surface)", "mean_from_the_starting_surface_eV": {"RPA": 0.41, "RPA+rSE": 0.37}}, "run_times": ["r²SCAN+rVV10 relaxation of the starting surface in our DFT code, with other functionals' single points (120 atoms): 1,054 s on 16 vCPUs (Intel Xeon).", "r²SCAN+rVV10 relaxations of a gas in our DFT code, with other functionals' single points, 6 runs (1 to 5 atoms): 29 to 682 s each on 8 vCPUs (AMD EPYC).", "relaxations with the treatment undone, on the learned potential PET-MAD-S (1.6): 36 s on 16 vCPUs (Intel Xeon 6975P-C).", "r²SCAN+rVV10 relaxations of the surfaces that products leave behind, in our DFT code, with other functionals' single points, 3 runs (119 to 122 atoms): 2,658 to 3,407 s each on 16 vCPUs (AMD EPYC, AMD EPYC 9755, Intel Xeon).", "HSE06 single points in our DFT code, from r²SCAN+rVV10's states, 3 runs (120 to 124 atoms): 53 to 95 s each on one H100.", "basin hopping on the learned potentials PET-MAD-XS and PET-MAD-S (1.6), 3 runs (124 atoms): 1,173 to 1,599 s each on 16 vCPUs (AMD EPYC, Intel Xeon).", "random changes to structures, with no calculation: 8 s on 4 vCPUs (AMD EPYC).", "relaxations with a learned potential, and not DFT, 2 runs (124 atoms): 1 to 12 s each on one shared H100.", "r²SCAN+rVV10 relaxations of a coverage's candidates in our DFT code, with other functionals' single points, 2 runs (124 atoms): 925 to 965 s each on 16 vCPUs (AMD EPYC).", "the RPA on PBEsol's orbitals, in our DFT code, 3 runs (2 to 124 atoms): 11 to 32 s each on one H100."]}